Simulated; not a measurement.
{"formula": "LiNbO3", "space_group": "R3c", "property": "relaxed structure and ground state", "method": {"name": "MS2", "program": "VASP 6.6.1", "in_general": "The crystal is relaxed with density functional theory in VASP, a plane-wave PAW code, using MS2, a meta-GGA functional, with spin. DFT starts from a learned potential's guess (PET-MAD or PET-OMat) where that lies near the starting structure, and from the starting structure too where the guess goes far. A few collinear magnetic orders are tried wherever a moment survives, and the relaxation keeps the starting symmetry unless such an order lowers it. All this is at 0 K, for perfectly ordered crystals, without zero-point energy, spin–orbit coupling, a Hubbard U or long-range dispersion forces. VASP gives the energies, forces and stresses, and our own optimiser moves the atoms and the cell, with the stress corrected for the finite cutoff. In our tests, runs on one structure settled in states up to 0.17 eV per atom apart, and volumes were up to 8% too small."}, "values": {"volume_Å3_per_atom": 10.52, "density_g_per_cm3": 4.67, "formation_energy_eV_per_atom": -2.636, "band_gap_eV": 3.84, "least_direct_gap_eV": 3.93, "magnetic_order": "none"}, "structure": {"cell": {"a": 5.127, "c": 13.863}, "sites": [["Li", "6a", 0, 0, 0], ["Nb", "6a", 0, 0, 0.2182], ["O", "18b", 0.0439, 0.3443, 0.281]], "relaxed_in": "MS2", "starting_structure": "a measured one from the Crystallography Open Database", "before_relaxation": {"space_group": "R3c", "cell": {"a": 5.151, "c": 13.865}, "sites": [["Li", "6a", 0, 0, 0], ["Nb", "6a", 0, 0, 0.2171], ["O", "18b", 0.0478, 0.3428, 0.2812]]}}, "measured": ["Measured at 300 K: a = 5.151 Å and c = 13.865 Å (Boysen and Altorfer, Acta Crystallographica B, 1994; COD 2101175). The relaxed volume is 0.9% smaller. In the measured cell, the relaxed fractional coordinates put every atom within 0.03 Å of its measured place."], "notes_on_the_results": {"notes": ["Relaxed LiNbO₃: space group R3c, 10 atoms in the primitive cell, 10.52 Å³ per atom, 4.67 g/cm³", "Neighbours: Li has 6 O (3 at 2.04 and 3 at 2.23 Å) [LiO₆ octahedron, angles 75 to 108°]. Nb has 6 O (3 at 1.88 and 3 at 2.13 Å) [NbO₆ octahedron, uneven bonds, angles 79 to 100°]. O has 2 Nb at 1.88 and 2.13 Å and 2 Li at 2.04 and 2.23 Å. The shortest Li–Nb distance is 3.03 Å, Li–Li 3.76 Å and Nb–Nb 3.76 Å.", "Formation energy: −2.636 eV per atom, from bcc Li (space group Im-3m), bcc Nb (space group Im-3m) and O₂ molecules.", "Magnetism: no moments survive from a start with parallel spins.", "Band gap (MS2): 3.84 eV, indirect, from a point near k = (0, 0, 0.43) to a point near k = (0.25, 0.38, 1). The least direct gap is 3.93 eV, at Γ. Here k is in the reciprocal axes of the conventional cell."]}, "run_times": {"this_calculation": ["VASP, MS2 single point, 2 runs (10 atoms): 2.8 min (4×4×4 k-mesh, spin-polarised, light settings) and 3.0 min (6×6×6 k-mesh) on 4 vCPUs (AMD EPYC).", "The learned potential PET-OMat, finite-difference Hessian to precondition DFT's relaxation (10 atoms): 12 s on 4 vCPUs (Intel Xeon).", "VASP, MS2 relaxation (10 atoms, 4×4×4 k-mesh, 3 steps): 4.5 min on 4 vCPUs (AMD EPYC).", "VASP, MS2 single point with band energies (10 atoms, 108 k-points, bands at 96 k-points): 7.3 min on 4 vCPUs (AMD EPYC).", "Together these used 71 vCPU-minutes."]}}